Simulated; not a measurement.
{"formula": "Y2Ir5P2", "space_group": "P4/mmm", "property": "electric field gradients and quadrupole couplings", "method": {"name": "r²SCAN", "program": "dft", "known_error": "These runs use's own PAW data, which differ from the ground state's."}, "notes": ["The gradients are for atoms at rest. Vzz is the tensor's principal value of largest size. A coupling is the size of eQVzz/h, for the isotope's tabulated quadrupole moment Q (Stone, IAEA, INDC(NDS)-0833, 2021). A site's number counts its element's sites in the structure's order.", "Spin–orbit coupling is left out, which can move the gradients at and beside Ir. In our tests it moved some heavy elements' by next to nothing, and Bi's in Bi₂Se₃ by over half."], "caution": "Some of these results are doubtful; see the notes after them.", "values": {"sites": {"Y1": {"Vzz_1e21_V_per_m2": 0.61, "asymmetry": 0.0}, "Y2": {"Vzz_1e21_V_per_m2": -9.33, "asymmetry": 0.0}, "Ir1": {"Vzz_1e21_V_per_m2": -6.36, "asymmetry": 0.0, "Vzz_axis": "along c (towards a neighbouring P)", "isotope": "191Ir", "quadrupole_coupling_size_MHz": 125, "highest_NQR_line_MHz": 62.7}, "Ir2": {"Vzz_1e21_V_per_m2": 2.03, "asymmetry": 0.91, "Vzz_axis": "along c", "isotope": "191Ir", "quadrupole_coupling_size_MHz": 40.0, "highest_NQR_line_MHz": 22.6}, "P": {"Vzz_1e21_V_per_m2": 5.14, "asymmetry": 0.0}}}, "structure": {"cell": {"a": 4.081, "c": 8.71}, "sites": [["Y", "1a", 0, 0, 0], ["Y", "1b", 0, 0, 0.5], ["Ir", "1c", 0.5, 0.5, 0], ["Ir", "4i", 0, 0.5, 0.2398], ["P", "2h", 0.5, 0.5, 0.3641]], "relaxed_in": "r²SCAN", "starting_structure": "a calculated one from the Alexandria database"}, "ground_state": {"method": "r²SCAN", "program": "dft", "energy_above_hull_meV_per_atom": 11, "magnetic_order": "none"}, "notes_on_the_results": {"notes": ["At Ir2, a coarser mesh of k-points changes the gradient by 5%.", "By Löwdin's projections in the DFT code, Ir1's d orbitals hold 8.08 electrons, and dxy + dx²−y² − (dxz + dyz)/2 − dz² is +0.06, with z along the axis of Vzz; Ir2's d orbitals hold 8.05 electrons, and dxy + dx²−y² − (dxz + dyz)/2 − dz² is −0.13, with z along the axis of Vzz. These counts move charge from anions to cations, so they compare only between sites with like neighbours, and to about 0.03 electron. A positive imbalance makes Vzz more positive, but uneven p orbitals, which aren't counted, often outweigh it.", "The gradient at Ir1 and Ir2 is less sure than the known error says.", "At Y1, Y2 and P, a coarser mesh of k-points may change the gradient by up to a quarter, or by 0.04 × 10²¹ V/m² where it is small.", "Where the asymmetry is near 1, Vzz's sign and axis say little."]}, "run_times": {"this_property": ["r²SCAN single point with electric field gradients (9 atoms, 2,700 k-points): 60 s on 4 vCPUs (Intel Xeon).", "r²SCAN single point with electric field gradients on a coarser k-mesh as a check (9 atoms, 1,210 k-points): 34 s on 4 vCPUs (Intel Xeon).", "r²SCAN single point (9 atoms, 576 k-points): 21 s on 4 vCPUs (AMD EPYC).", "Together these used 7.7 vCPU-minutes."]}}